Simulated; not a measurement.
{"formula": "BaZnGeSe4", "space_group": "Ama2", "property": "electric field gradients and quadrupole couplings", "method": {"name": "r²SCAN+rVV10", "program": "dft", "known_error": "In our tests on 74 crystals, 83 quadrupole couplings of various elements lay typically 10% from the measured ones, and within 25% four times in five, though small ones can be far off."}, "notes": ["The gradients are for atoms at rest. Vzz is the tensor's principal value of largest size. A coupling is the size of eQVzz/h, for the isotope's tabulated quadrupole moment Q (Stone, IAEA, INDC(NDS)-0833, 2021). A site's number counts its element's sites in the structure's order.", "The remaining notes are on the crystal's structure and ground state.", "The gap in r²SCAN+rVV10 is typically 20 to 30% too narrow, by our tests."], "values": {"sites": {"Ba": {"Vzz_1e21_V_per_m2": 5.58, "asymmetry": 0.39, "isotope": "137Ba", "quadrupole_coupling_size_MHz": 31.8, "highest_NQR_line_MHz": 16.3}, "Zn": {"Vzz_1e21_V_per_m2": -1.58, "asymmetry": 0.38, "Vzz_axis": "at 28° to its shortest bond (to Se)", "isotope": "67Zn", "quadrupole_coupling_size_MHz": 4.66, "highest_NQR_line_MHz": 1.36}, "Ge": {"Vzz_1e21_V_per_m2": -0.85, "asymmetry": 0.5, "isotope": "73Ge", "quadrupole_coupling_size_MHz": 4.01, "highest_NQR_line_MHz": 0.654}, "Se1": {"Vzz_1e21_V_per_m2": 29.7, "asymmetry": 0.62}, "Se2": {"Vzz_1e21_V_per_m2": 30.1, "asymmetry": 0.57}, "Se3": {"Vzz_1e21_V_per_m2": 29.8, "asymmetry": 0.59}}}, "structure": {"cell": {"a": 11.321, "b": 11.262, "c": 6.266}, "sites": [["Ba", "4a", 0, 0, 0], ["Zn", "4b", 0.25, 0.2455, 0.4927], ["Ge", "4b", 0.25, 0.2602, 0.9944], ["Se", "4b", 0.25, 0.0908, 0.7664], ["Se", "4b", 0.25, 0.4178, 0.7475], ["Se", "8c", 0.0867, 0.2548, 0.2306]], "relaxed_in": "r²SCAN+rVV10", "starting_structure": "a calculated one from the Open Quantum Materials Database"}, "ground_state": {"method": "r²SCAN+rVV10", "program": "dft", "energy_above_hull_meV_per_atom": 0, "magnetic_order": "none"}, "run_times": {"this_property": ["r²SCAN+rVV10 single point with electric field gradients (14 atoms, 108 k-points): 51 s on 4 vCPUs (AMD EPYC)."]}}